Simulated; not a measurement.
{"material": "amorphous SiO₂/largely crystalline HfO₂ with an oxide layer of 75% Ba and 25% Ge", "family": "dipole layers between amorphous silica and largely crystalline hafnia", "design": {"dopant": "Ba", "codopant": "Ge", "share": 25}, "added_cations_1e14_per_cm2": {"Ba": 5.44, "Ge": 1.81}, "method": "Learned potentials made this structure. NEP89 quenched the two films, and PET-MAD relaxed them, and then, with every mass set to 25 u, melted the middle of the stack at 5000 K, held it at 3200 K for 4.5 ps, cooled it to 1400 K in 9 ps and then to 100 K, and relaxed it. r²SCAN at 500 eV (PAW, Γ point, dipole correction) then relaxed it for up to 12 steps, towards 0.12 eV/Å. Atoms tagged 0 stayed where the potentials put them, and those tagged 2 moved as one body. The undoped stacks' and crystalline oxides' values were calculated beforehand in the DFT code, with the same PAW files. A threshold shift is the vacuum step of a blank, which is the same stack with a layer of HfO₂, less this stack's.", "check_against_measurements": "This method missed its check: for six elements, differences between mean shifts were 0.32 V off, where 0.25 was allowed and predicting no change gives 0.44. That supports a large change's direction, and not its size. The other quantities are unchecked. No measured shift was compared for Ba. No measured shift was compared for Ge.", "limits": "There is no silicon channel, gate metal or fixed charge, and the layer was put at the interface by hand. The potentials have no explicit long-range electrostatics. PET-MAD's energies favour large dipoles more than r²SCAN's do, so it probably exaggerates differences between layers. The slab's free faces can set its gap. The melt's height is fixed by an assumed volume for each oxide, which the added thickness mostly repeats.", "note": "This is one small glass. Its step scatters from glass to glass by 0.6 to 1.2 V, depending on the layer, so only the mean of many is a prediction. A state's shares are as the DFT code divides it among the atoms, and another division would give other shares.", "zero_of_the_shifts": "The blank only adds HfO₂ to HfO₂, which should shift nothing, yet its vacuum step lies 0.26 ± 0.05 V from that of the stack with no layer, for an unknown cause. So the zero of these shifts is unsure by about that much, and those from the blank were mostly more negative than the measured ones.", "threshold_shift_of_all_cells_V": {"mean": -1.152, "standard_error": 0.093, "cells": 126, "mean_from_the_stack_with_no_layer": -0.889}, "r2SCAN": {"vacuum_step_hafnia_less_silica_eV": -0.958, "slab_gap_eV": 3.885, "highest_filled_state_shares": {"Si": 0.0, "O": 0.94, "Hf": 0.04, "Ge": 0.0, "Ba": 0.02}, "lowest_empty_state_shares": {"Si": 0.0, "O": 0.43, "Hf": 0.56, "Ge": 0.0, "Ba": 0.0}, "threshold_shift_V": -0.883, "largest_force_left_eV_per_angstrom": 0.098, "dopants": {"Ba": {"effective_coordination_number": 5.77, "oxygen_bond_angstrom": 2.707, "share_of_its_oxygens_on_Si": 0.29, "share_of_its_oxygens_on_Hf": 0.67}, "Ge": {"effective_coordination_number": 3.91, "oxygen_bond_angstrom": 1.751, "share_of_its_oxygens_on_Si": 0.38, "share_of_its_oxygens_on_Hf": 0.38}}, "Si_O_Si_bridges": 45, "oxygens_on_one_Si": 6, "O_O_bonds": 0}, "structure_from_the_learned_potentials": {"cell_angstrom": [10.5, 10.5, 30.0], "elements": "Si O O O O Si Si O O O Si O Si O O Si Si O Si Si O O O O O O O Si O O Si O O O O O O O Si O Si Si O O Si O Si O O O O Si O O O O Si O O O Si O O Si O O Si O O Si Si Si O O O O Hf O O Hf Hf O O O O O Hf O O O O O Hf O O O Hf O O O O O O Hf O O Hf Hf Hf O O O O O Hf O O Hf Hf Hf O O Hf O O Hf O O O O Hf Hf O O Hf O Hf O Hf Hf O Hf Hf O O O Ge O O Ba Ge Ba O Ba O Ba O O O Ba O Ba", "tags": "111110100100100011010101010011010011110010011010100100100001111001011011112111211211121112121122212211112122121221111112222221212122112222122222111111111111111111", "positions_angstrom": [[7.625, 4.78, 14.365], [6.411, 6.641, 11.142], [2.0, 8.647, 11.865], [7.706, 8.496, 12.382], [0.911, 2.788, 14.655], [1.683, 9.349, 6.118], [9.494, 6.083, 9.738], [3.358, 4.165, 8.714], [4.925, 0.256, 5.876], [9.081, 6.587, 11.211], [9.61, 0.079, 6.302], [5.833, 0.377, 8.342], [3.438, 2.087, 11.612], [0.012, 7.313, 8.994], [5.95, 8.423, 5.546], [5.747, 9.278, 8.612], [8.65, 3.038, 9.971], [4.134, 7.146, 12.466], [7.364, 8.308, 6.39], [6.048, 3.51, 11.943], [2.105, 6.207, 7.962], [0.124, 4.064, 12.439], [8.967, 1.576, 6.124], [9.254, 1.905, 13.309], [4.511, 8.769, 7.667], [5.771, 9.163, 10.24], [7.072, 8.589, 7.974], [4.584, 9.181, 6.073], [9.626, 1.982, 10.734], [0.04, 10.442, 12.16], [1.116, 0.447, 8.423], [4.991, 2.248, 12.165], [8.209, 4.13, 6.815], [3.106, 8.949, 5.395], [9.118, 4.159, 14.576], [1.88, 5.984, 12.746], [7.258, 3.342, 10.859], [6.995, 5.007, 15.833], [8.014, 2.541, 7.047], [8.266, 6.064, 8.715], [7.726, 6.94, 12.044], [0.682, 6.831, 7.59], [0.907, 7.991, 6.512], [7.779, 0.456, 11.692], [4.838, 6.272, 11.296], [1.533, 2.036, 8.408], [9.279, 0.984, 11.958], [8.243, 2.182, 8.618], [1.518, 5.131, 10.367], [2.145, 10.183, 7.43], [6.48, 2.259, 6.639], [1.512, 10.136, 11.485], [10.131, 0.107, 7.86], [10.202, 5.732, 6.934], [6.725, 3.739, 13.43], [7.892, 6.78, 6.221], [8.597, 5.654, 7.165], [3.987, 2.076, 7.448], [8.492, 9.428, 5.983], [9.568, 4.394, 9.815], [1.542, 4.638, 11.933], [3.874, 6.366, 9.983], [4.995, 4.685, 11.625], [5.31, 1.259, 7.08], [0.48, 10.253, 5.424], [3.573, 1.923, 10.029], [3.064, 2.584, 8.646], [1.36, 10.358, 9.909], [5.398, 10.073, 13.002], [2.675, 5.5, 9.281], [2.569, 7.484, 12.921], [10.176, 3.199, 13.753], [10.342, 0.498, 16.453], [0.82, 2.537, 20.089], [1.933, 9.278, 22.791], [9.054, 1.065, 19.378], [9.02, 9.555, 20.206], [3.643, 10.469, 21.056], [8.932, 9.278, 22.79], [8.629, 0.602, 17.332], [1.908, 7.705, 20.731], [3.684, 8.952, 24.604], [6.632, 5.027, 20.855], [1.888, 6.201, 19.526], [0.19, 10.461, 21.038], [1.929, 1.306, 22.59], [2.138, 4.197, 20.162], [0.168, 4.855, 20.9], [3.861, 4.991, 20.983], [5.432, 4.027, 22.79], [9.017, 3.948, 19.039], [8.933, 4.03, 22.793], [5.377, 9.804, 20.232], [8.052, 6.126, 18.312], [3.682, 1.26, 24.544], [0.182, 6.512, 24.554], [3.684, 10.391, 23.073], [5.393, 1.196, 19.392], [7.183, 6.51, 24.549], [1.934, 4.03, 22.788], [3.422, 2.547, 20.408], [6.479, 8.105, 19.871], [2.512, 0.925, 18.352], [5.543, 3.143, 20.726], [0.185, 3.7, 24.603], [2.219, 8.918, 16.777], [5.432, 7.806, 24.18], [0.182, 10.393, 23.074], [7.322, 4.294, 17.79], [7.181, 3.701, 24.605], [4.561, 9.38, 18.341], [0.182, 8.954, 24.603], [8.93, 1.307, 22.593], [7.328, 2.545, 20.978], [5.346, 6.497, 20.22], [8.821, 9.212, 18.284], [5.641, 3.627, 18.673], [9.216, 2.669, 20.58], [9.839, 6.01, 19.242], [8.932, 7.807, 24.18], [8.934, 6.558, 22.596], [3.684, 6.51, 24.552], [5.432, 2.555, 24.179], [5.43, 1.306, 22.593], [0.182, 1.26, 24.546], [4.122, 2.269, 18.133], [7.181, 8.952, 24.604], [7.448, 10.15, 16.13], [5.43, 6.554, 22.596], [3.872, 7.898, 20.7], [8.933, 2.555, 24.179], [1.932, 7.808, 24.183], [10.183, 7.766, 20.285], [0.22, 6.023, 17.496], [0.183, 5.145, 23.081], [5.434, 9.277, 22.788], [3.684, 5.144, 23.078], [7.183, 1.259, 24.55], [1.951, 0.9, 20.427], [7.183, 5.142, 23.078], [1.931, 6.558, 22.599], [1.933, 2.555, 24.176], [7.184, 10.393, 23.076], [3.682, 3.701, 24.604], [4.989, 6.247, 18.318], [7.984, 2.55, 16.992], [6.51, 9.68, 11.802], [2.587, 0.763, 12.14], [1.824, 9.347, 19.534], [0.336, 3.128, 17.102], [2.868, 9.668, 18.151], [2.241, 0.475, 14.973], [2.661, 3.816, 18.215], [6.269, 1.277, 14.681], [7.723, 6.145, 13.475], [10.335, 8.278, 16.091], [4.216, 1.759, 16.275], [2.262, 7.967, 14.395], [2.604, 3.405, 12.055], [2.89, 6.214, 16.961], [7.26, 10.21, 20.997], [6.602, 7.956, 17.221]]}, "structure_after_r2SCAN": {"cell_angstrom": [10.5, 10.5, 30.0], "elements": "Si O O O O Si Si O O O Si O Si O O Si Si O Si Si O O O O O O O Si O O Si O O O O O O O Si O Si Si O O Si O Si O O O O Si O O O O Si O O O Si O O Si O O Si O O Si Si Si O O O O Hf O O Hf Hf O O O O O Hf O O O O O Hf O O O Hf O O O O O O Hf O O Hf Hf Hf O O O O O Hf O O Hf Hf Hf O O Hf O O Hf O O O O Hf Hf O O Hf O Hf O Hf Hf O Hf Hf O O O Ge O O Ba Ge Ba O Ba O Ba O O O Ba O Ba", "tags": "111110100100100011010101010011010011110010011010100100100001111001011011112111211211121112121122212211112122121221111112222221212122112222122222111111111111111111", "positions_angstrom": [[7.756, 4.604, 14.322], [6.448, 6.576, 11.103], [2.075, 8.559, 11.626], [7.62, 8.398, 12.465], [1.096, 2.635, 14.546], [1.683, 9.349, 6.118], [9.495, 6.07, 9.742], [3.358, 4.165, 8.714], [4.925, 0.256, 5.876], [9.101, 6.592, 11.213], [9.61, 0.079, 6.302], [5.833, 0.377, 8.342], [3.464, 2.028, 11.584], [0.012, 7.313, 8.994], [5.95, 8.423, 5.546], [5.747, 9.278, 8.612], [8.651, 3.006, 9.983], [4.183, 7.109, 12.454], [7.364, 8.308, 6.39], [6.074, 3.42, 11.97], [2.105, 6.207, 7.962], [0.197, 3.964, 12.391], [8.967, 1.576, 6.124], [9.363, 1.792, 13.289], [4.511, 8.769, 7.667], [5.776, 9.136, 10.238], [7.072, 8.589, 7.974], [4.584, 9.181, 6.073], [9.607, 1.91, 10.714], [0.053, 10.314, 12.076], [1.116, 0.447, 8.423], [5.009, 2.171, 12.144], [8.209, 4.13, 6.815], [3.106, 8.949, 5.395], [9.271, 4.053, 14.496], [1.926, 5.948, 12.71], [7.255, 3.285, 10.85], [7.197, 4.738, 15.823], [8.014, 2.541, 7.047], [8.266, 6.064, 8.715], [7.733, 6.86, 12.06], [0.682, 6.831, 7.59], [0.907, 7.991, 6.512], [7.798, 0.357, 11.762], [4.884, 6.204, 11.301], [1.533, 2.036, 8.408], [9.316, 0.885, 11.933], [8.243, 2.182, 8.618], [1.504, 5.131, 10.343], [2.145, 10.183, 7.43], [6.48, 2.259, 6.639], [1.536, 10.071, 11.428], [10.131, 0.107, 7.86], [10.202, 5.732, 6.934], [6.818, 3.571, 13.426], [7.892, 6.78, 6.221], [8.597, 5.654, 7.165], [3.987, 2.076, 7.448], [8.492, 9.428, 5.983], [9.547, 4.375, 9.83], [1.584, 4.592, 11.895], [3.899, 6.307, 10.006], [5.055, 4.644, 11.718], [5.31, 1.259, 7.08], [0.48, 10.253, 5.424], [3.597, 1.885, 9.999], [3.064, 2.584, 8.646], [1.373, 10.348, 9.872], [5.373, 10.028, 13.024], [2.675, 5.5, 9.281], [2.591, 7.469, 12.767], [10.325, 3.068, 13.716], [10.91, 0.086, 16.346], [1.447, 2.032, 19.978], [2.585, 8.765, 22.663], [9.686, 0.637, 19.269], [9.648, 9.108, 20.056], [4.263, 9.944, 20.927], [9.584, 8.765, 22.662], [9.192, 0.222, 17.222], [2.547, 7.255, 20.628], [4.336, 8.439, 24.476], [7.323, 4.546, 20.737], [2.548, 5.705, 19.49], [0.858, 9.926, 20.902], [2.581, 0.792, 22.462], [2.774, 3.696, 20.098], [0.789, 4.339, 20.789], [4.538, 4.462, 20.864], [6.084, 3.514, 22.662], [9.573, 3.52, 18.956], [9.585, 3.517, 22.665], [6.021, 9.319, 20.12], [8.76, 5.722, 18.08], [4.334, 0.746, 24.416], [0.834, 5.998, 24.426], [4.336, 9.878, 22.945], [6.034, 0.705, 19.302], [7.835, 5.997, 24.421], [2.586, 3.517, 22.66], [4.043, 2.025, 20.294], [7.139, 7.622, 19.759], [3.168, 0.416, 18.197], [6.181, 2.615, 20.626], [0.837, 3.187, 24.475], [2.991, 8.38, 16.591], [6.084, 7.293, 24.052], [0.834, 9.88, 22.946], [7.858, 3.934, 17.706], [7.833, 3.187, 24.477], [5.236, 8.891, 18.23], [0.834, 8.441, 24.475], [9.582, 0.793, 22.465], [7.967, 2.047, 20.919], [6.029, 6.017, 20.146], [9.382, 8.819, 18.135], [6.254, 3.125, 18.606], [9.84, 2.251, 20.484], [10.476, 5.52, 19.128], [9.584, 7.293, 24.052], [9.586, 6.044, 22.468], [4.336, 5.997, 24.424], [6.084, 2.042, 24.051], [6.082, 0.792, 22.465], [0.834, 0.747, 24.418], [4.74, 1.805, 18.049], [7.833, 8.438, 24.476], [7.953, 9.84, 16.036], [6.082, 6.04, 22.468], [4.514, 7.387, 20.579], [9.585, 2.042, 24.051], [2.584, 7.294, 24.055], [10.813, 7.302, 20.105], [0.939, 5.45, 17.444], [0.835, 4.632, 22.952], [6.086, 8.764, 22.66], [4.336, 4.631, 22.95], [7.835, 0.746, 24.422], [2.587, 0.391, 20.28], [7.835, 4.629, 22.95], [2.583, 6.044, 22.471], [2.585, 2.042, 24.048], [7.836, 9.88, 22.948], [4.334, 3.188, 24.475], [5.765, 5.692, 18.233], [8.56, 2.218, 16.868], [6.483, 9.606, 11.824], [2.602, 0.699, 12.089], [2.472, 8.824, 19.333], [0.929, 2.695, 17.053], [3.55, 9.163, 17.987], [2.776, 0.134, 14.874], [3.293, 3.331, 18.152], [6.801, 1.024, 14.644], [7.758, 5.991, 13.448], [10.986, 7.834, 16.109], [4.775, 1.446, 16.16], [2.216, 8.121, 14.148], [2.67, 3.384, 11.98], [3.623, 5.649, 16.997], [7.906, 9.731, 20.876], [7.215, 7.546, 17.062]]}, "run_times": ["melt and quench of 2 cells with the learned potential PET-MAD, 64 runs (162 atoms): 2,371 to 5,927 s each on 4 vCPUs (AMD EPYC, Intel Xeon).", "r²SCAN relaxation, 126 runs (162 atoms): 121 to 983 s each on 16 vCPUs (AMD EPYC, Intel Xeon).", "HSE06 single point, 4 runs (162 atoms): 377 to 1,024 s each on 16 vCPUs (AMD EPYC, Intel Xeon).", "r²SCAN relaxation (162 atoms): 635 s on 16 vCPUs (AMD EPYC)."]}